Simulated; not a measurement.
{"formula": "CsNaCoCl4", "space_group": "P2_1/m", "property": "magnetic ordering temperature, exchange couplings and magnons", "method": {"name": "r²SCAN+U+rVV10 (U = 2.3 eV on Co) fit to collinear orders' energies, with a classical Monte Carlo", "program": "The DFT code and UppASD 6.0.2", "known_error": "On oxides and fluorides with a U it was mostly too low, and came within a quarter of the measured ordering temperature for 7 of 9 in our first test but only 1 of 11 in a second, where it gave 0.1 to 2 times the measured one, and it was far too high for a ferromagnetic iodide."}, "notes": ["These values belong to the calculated collinear order, which may well not be the real one, and another order would have others.", "The couplings are from the energies of collinear orders, with the relaxed crystal held. 17 runs were made, in cells of up to 28 atoms. The k-meshes have 12 to 24 points.", "The model leaves out anisotropy, which can hold a collinear order against a small gain.", "The Curie–Weiss temperature is much rougher than an ordering temperature, and can have the wrong sign where couplings compete.", "A coupling's neighbours are the number of such pairs that an atom of its first site has, on average.", "With the same couplings, quantum spins S would have mean-field and Curie–Weiss temperatures (S + 1)/S times as large as these classical ones.", "With a U the couplings and magnons may still be too strong. Classical spins order too low, which can hide that in the temperature.", "The remaining notes are on the crystal's structure and ground state.", "In our tests on five chlorides and bromides, the gap in r²SCAN with a U was up to 1.5 eV too narrow.", "r²SCAN+U+rVV10 can choose the wrong magnetic order, or give one to a crystal that really has none."], "caution": "Some of these results are doubtful; see the notes after them.", "values": {"neel_temperature_K": null, "mean_field_temperature_K": null, "curie_weiss_temperature_K": -3.8, "model_keeps_the_order": false, "magnon_bandwidth_meV": null, "mean_spins_with_what_they_induce_μB": {"Co": 3.0}, "chief_couplings": [{"pair": "Co–Co", "distance_Å": 5.32, "neighbours": 2, "spins": "half opposed", "J_meV": -0.15}, {"pair": "Co–Co", "distance_Å": 5.97, "neighbours": 2, "spins": "half opposed", "J_meV": 0.02}, {"pair": "Co–Co", "distance_Å": 6.51, "neighbours": 2, "spins": "opposed", "J_meV": -0.02}, {"pair": "Co–Co", "distance_Å": 6.73, "neighbours": 2, "spins": "half opposed", "J_meV": -0.06}, {"pair": "Co–Co", "distance_Å": 6.98, "neighbours": 2, "spins": "opposed", "J_meV": -0.28}, {"pair": "Co–Co", "distance_Å": 8.8, "neighbours": 2, "spins": "half opposed", "J_meV": -0.01}]}, "structure": {"cell": {"a": 6.514, "b": 6.978, "c": 9.195, "beta": 109.31}, "sites": [["Cs", "2e", 0.2441, 0.25, 0.4373], ["Na", "2e", 0.2865, 0.25, 0.9537], ["Co", "2e", 0.7137, 0.25, 0.8283], ["Cl", "2e", 0.8883, 0.25, 0.651], ["Cl", "2e", 0.9527, 0.25, 0.0686], ["Cl", "4f", 0.48, -0.0022, 0.7906]], "relaxed_in": "r²SCAN+U+rVV10 (U = 2.3 eV on Co)", "starting_structure": "a calculated one from the Alexandria database"}, "ground_state": {"method": "r²SCAN+U+rVV10", "program": "dft", "energy_above_hull_meV_per_atom": 50, "magnetic_order": "antiferromagnetic"}, "notes_on_the_results": {"notes": ["They are fitted to E = −Σ J e·e over pairs of unit vectors, so a positive J favours parallel spins. There are 7 couplings, out to 9.2 Å, which take in those of longer bonds. Of the couplings, 1 is too small to tell from none, and taken as none. The fit misses the energies by 0.00 meV per spin, where those energies span 0.79 meV per spin.", "All of one atom's couplings add up to: Co +0.59 meV. In such a sum each counts as positive where it favours this order. In the model, parallel spins lie 0.78 meV per spin above this order, with the structure held.", "Cooled in UppASD, the model ends in a spiral or canted state, 0.02 meV per spin below this order. That gain is 6.5% of the cooled state's energy. In that state the Co–Co pairs at 5.32 Å that are parallel in this order have a mean cosine of −0.18, and the Co–Co pairs at 5.32 Å that are opposed in this order have a mean cosine of −0.23.", "In a classical Monte Carlo (UppASD) the cooled state orders at 0.79 K, against 2.4 K in mean field. Since that state isn't the collinear order that was calculated, neither of its temperatures is given as a value."]}, "run_times": {"this_property": ["r²SCAN+U+rVV10 single point, 15 runs (28 atoms, 12 k-points, spin-polarised): 14 to 42 s each on 16 vCPUs (Intel Xeon), summing to 6.0 min.", "r²SCAN+U+rVV10 single point, 2 runs (14 atoms, 24 k-points, spin-polarised): 36 to 45 s each on 4 vCPUs (Intel Xeon).", "UppASD, classical Heisenberg Monte Carlo temperature scan with the model's ground state (4 spins and 24 couplings per cell, supercells of some thousands of spins): 35 s on 16 vCPUs (Intel Xeon).", "Together these used 1.9 vCPU-hours."]}}